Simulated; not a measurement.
{"formula": "CeCuAl3", "space_group": "I4mm", "property": "surface energy and work function", "of": {"face": "(1 1 2)", "terminations": ["Cu, with CeAl2 at 0.70 Å beneath it as cut", "Al, with CeAl2 at 0.48 Å beneath it as cut"]}, "method": {"name": "r²SCAN on a slab", "program": "dft", "known_error": "In our r²SCAN tests on four faces of Fe and Ni, work functions were 0.25 to 1.0 eV too low, and Fe's mean surface energy matched measurement; other magnets' are untested."}, "notes": ["The slab was started in the crystal's magnetic order, and no other was tried at the face.", "Its f electrons can settle in other orbitals than the crystal's, which isn't checked directly. In our tests that moved a metal's surface energy by about 0.1 J/m², and made an oxide's far too high.", "The surface stress is rough: in our test on one face of a metal, it went from 0.8 to 1.9 N/m with the mesh and the thickness.", "The moments are sizes, for each element's outermost atoms, however deep those lie. Each is within a sphere whose radius is about 0.4 of its atom's shortest bond, so a change in that bond at the face changes the value by that alone.", "The cut breaks 16.5 Ce–Al (3.14 to 3.40 Å), 11.0 Al–Al (2.70 to 2.99 Å), 5.5 Ce–Cu (3.31 Å) and 5.5 Cu–Al (2.45 Å) bonds per nm², for the two new faces together.", "The slab's two sides differ, so its energy and stress are their means, and any pair of numbers is in the order of the terminations.", "The slab is bare and stoichiometric. A learned potential (PET-OMat) chose its cut and starting positions, from which r²SCAN relaxed it, with its middle held. A reconstruction may have been missed, and no other thickness was tried.", "The remaining notes are on the crystal's structure and ground state.", "r²SCAN leaves the 4f electron of trivalent Ce at the Fermi level, which can make an insulator a metal. A partly filled 4f shell has several states in r²SCAN, and a calculation can end in one that is up to 0.1 eV per atom above the lowest.", "r²SCAN can give a metal moments that are too large, or that the real one lacks, and can choose the wrong order."], "caution": "Some of these results are doubtful; see the notes after them.", "structure": {"cell": {"a": 4.228, "c": 10.621}, "sites": [["Ce", "2a", 0, 0, 0], ["Cu", "2a", 0, 0, 0.3655], ["Al", "2a", 0, 0, 0.5907], ["Al", "4b", 0, 0.5, 0.2491]], "relaxed_in": "r²SCAN", "starting_structure": "a calculated one from the Materials Project", "slab": {"atoms": 40, "thickness_A": 10.4, "surface_cell": {"a": 8.54, "b": 8.54, "gamma": 91.1}}}, "values": {"mean_surface_energy_J_per_m2": 1.35, "work_function_eV": [3.81, 4.03], "mean_tensile_surface_stress_averaged_over_directions_N_per_m": 0.7, "outer_atoms_move_out_from_slab_middle_A": [{"Cu": -0.4}, {"Al": 0.03}], "moment_within_spheres_of_topmost_atoms_μB": [{"Ce": 1.0}, {"Ce": 0.99}], "their_moment_within_spheres_in_the_crystal_μB": [{"Ce": 0.9}, {"Ce": 0.9}]}, "ground_state": {"method": "r²SCAN", "program": "dft", "energy_above_hull_meV_per_atom": 0, "magnetic_order": "antiferromagnetic", "kind_of_order_is_decided_in_this_method": false}, "notes_on_the_results": {"notes": ["Those differ slightly, which adds to the error of any difference between the runs, and can by itself fail a check.", "The remaining notes are on the crystal's structure and ground state.", "The magnetic order is undecided, since the lowest states are too close to rank with confidence."]}, "run_times": {"this_property": ["The learned potential PET-OMat, first guess at the structure, which DFT may not use (10 atoms): 12 s on 4 vCPUs (AMD EPYC).", "The learned potential PET-OMat, screening and relaxations of candidate slabs, 3 runs (at most 96 atoms): from 34 s (1 face) to 99 s (12 faces) on 16 vCPUs (Intel Xeon), summing to 2.8 min.", "r²SCAN relaxation in a fixed cell (40 atoms, 25 k-points, spin-polarised, cell with vacuum, 4 steps): 5.2 min on 16 vCPUs (AMD EPYC).", "r²SCAN single point, 4 runs (spin-polarised): from 80 s (10 atoms, 1,225 k-points) to 11 min (40 atoms, 49 k-points, cell with vacuum) on 16 vCPUs (AMD EPYC), summing to 19 min.", "r²SCAN relaxation in a fixed cell, with its SCF unconverged, 4 runs (spin-polarised, cell with vacuum): from 7.0 min (20 atoms, 45 k-points) to 20 min (40 atoms, 36 k-points) on 16 vCPUs (AMD EPYC), summing to 47 min.", "r²SCAN relaxation in a fixed cell, 4 runs (spin-polarised, cell with vacuum): from 23 min (20 atoms, 45 k-points, 4 steps) to 1.8 h (40 atoms, 36 k-points, 5 steps) on 32 vCPUs (AMD EPYC), summing to 3.1 h.", "r²SCAN single point, 4 runs (spin-polarised): from 2.6 min (10 atoms, 1,183 k-points) to 63 min (20 atoms, 169 k-points, cell with vacuum) on 16 vCPUs (AMD EPYC), summing to 1.9 h.", "r²SCAN single point (40 atoms, 65 k-points, spin-polarised, cell with vacuum): 85 min on 32 vCPUs (AMD EPYC).", "r²SCAN single point, with its SCF unconverged (40 atoms, 65 k-points, spin-polarised, cell with vacuum): 25 min on 16 vCPUs (AMD EPYC).", "Together these used 200 vCPU-hours.", "These runs were for 5 cuts of its faces together."]}}